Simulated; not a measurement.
{"material": "amorphous Al₂Ge₂O₇ on 4H-SiC", "family": "amorphous insulators on GaN and silicon carbide", "design": {"channel": "4H-SiC", "host": "Ge", "guest": "Al", "share": 0.5, "nitrogen": 0}, "what": "one cell of amorphous Al₂Ge₂O₇", "formula": "Al22Ge22O77", "method": "Quenched from the melt with the learned potential PET-MAD, which also gave the vibrations, and relaxed with its cell in r²SCAN (our DFT code). The gap with vibrations is from one snapshot, so its difference from the gap at rest is noisy. A gap is at Γ. It passes over one filled level for every 20 anions, and up to as many empty ones that are spread over fewer than ten atoms. The optical permittivity is from r²SCAN in VASP.", "check_against_measurements": {"summary": "Barriers for holes were compared with 18 photoemission values from three groups, mostly of simple oxides on GaN. A change of insulator within one group's values was 0.63 eV off, against 1.03 eV for predicting no change, but among the metal oxides alone it was hardly better than predicting no change. Barriers for electrons failed the same check (1.6 eV off, no better than no change), and oxynitrides, the interface's own dipole and the other properties are unchecked.", "properties": {"barrier for holes": {"bar": "missed, with an error in a change of 0.63 eV, where 0.5 was allowed and predicting no change gives 1.03", "least_change_taken_as_resolved": "0.65 eV"}}, "failed": {"barrier for electrons": "an error in a change of 1.63 eV, against a bar of 0.50 and 1.60 for predicting no change"}}, "known_limit": "Against 12 measured cases on GaN and SiC, ten of this method's conduction edges were within about 0.8 eV, as often high as low. MgO's was about 3 eV too low, and that of an oxide of Al and Ti 1.5 eV too high. So a change in the barrier for electrons between insulators was no better than predicting none.", "caveats": ["By our own rule, a cell is partly crystallised if its cations' strongest Bragg peak is over half a perfect crystal's. Glassy ones have 0.15 to 0.4 of it, and some lie between.", "The hybrid's gaps of these glasses can miss those of real films by about 2 eV either way. Silica's is 9.9 eV against a measured 8.9 (Afanas'ev and Stesmans, 2000), and MgO's barriers on GaN are 2.3 eV for holes and 0.1 for electrons, against a measured 1.2 and 2.8 (Supardan and colleagues, 2019)."], "quench_ps": 14.1, "partly_crystallised": false, "density_g_cm3": 3.169, "optical_permittivity_zz": 2.441, "gap_ev": {"r2scan": 3.785, "hse06": 4.942, "dielectric_dependent_pbe0": 7.369, "dielectric_dependent_pbe0_with_vibrations": 6.889}, "cations": {"Al": {"anions_around": 4.182, "median_bond_angstrom": 1.785}, "Ge": {"anions_around": 4.045, "median_bond_angstrom": 1.753}}, "largest_force_left_ev_angstrom": 0.062, "structure_from_learned_potential": {"lattice_angstrom": [[12.15, 0.0, 0.0], [0.0, 12.15, 0.0], [0.0, 0.0, 12.15]], "sites_fractional": [["O", 0.071, 0.826, 0.2727], ["O", 0.7271, 0.1293, 0.7024], ["O", 0.7537, 0.9922, 0.5056], ["Ge", 0.3326, 0.0914, 0.1232], ["Ge", 0.5009, 0.7123, 0.9075], ["Ge", 0.7915, 0.7306, 0.2549], ["Al", 0.4392, 0.4796, 0.0191], ["O", 0.4191, 0.3247, 0.6366], ["O", 0.8144, 0.4381, 0.4131], ["O", 0.7316, 0.7905, 0.6359], ["Ge", 0.1208, 0.9078, 0.9538], ["Al", 0.1947, 0.8821, 0.194], ["O", 0.5869, 0.1982, 0.1106], ["Ge", 0.9959, 0.5666, 0.5175], ["O", 0.3592, 0.1165, 0.5651], ["O", 0.6181, 0.8078, 0.4309], ["Al", 0.2498, 0.9973, 0.7631], ["O", 0.4355, 0.9986, 0.1637], ["Al", 0.7887, 0.6669, 0.6734], ["O", 0.128, 0.3497, 0.2048], ["O", 0.4329, 0.2908, 0.4159], ["Al", 0.0513, 0.2969, 0.9659], ["Al", 0.725, 0.1224, 0.5585], ["O", 0.817, 0.2033, 0.4819], ["Al", 0.7857, 0.9224, 0.0796], ["O", 0.0701, 0.579, 0.7746], ["Al", 0.865, 0.5253, 0.3016], ["O", 0.7357, 0.8181, 0.165], ["O", 0.4233, 0.737, 0.5477], ["O", 0.9094, 0.4427, 0.187], ["O", 0.0007, 0.4198, 0.53], ["O", 0.1344, 0.6046, 0.1899], ["Al", 0.6703, 0.1096, 0.0352], ["O", 0.987, 0.0162, 0.3838], ["O", 0.4324, 0.5903, 0.9305], ["O", 0.7188, 0.5521, 0.74], ["O", 0.3035, 0.452, 0.0813], ["Al", 0.0403, 0.6774, 0.2582], ["O", 0.3885, 0.1259, 0.9915], ["O", 0.148, 0.8292, 0.07], ["O", 0.5811, 0.1548, 0.5342], ["O", 0.531, 0.5011, 0.1279], ["Al", 0.9423, 0.1427, 0.4186], ["Ge", 0.6226, 0.1945, 0.7724], ["Ge", 0.6757, 0.8804, 0.5436], ["Ge", 0.183, 0.6122, 0.6888], ["O", 0.5525, 0.935, 0.6049], ["Ge", 0.4041, 0.744, 0.2397], ["O", 0.2756, 0.1459, 0.7875], ["O", 0.0474, 0.822, 0.8579], ["O", 0.9777, 0.6466, 0.9832], ["O", 0.1147, 0.039, 0.7157], ["Ge", 0.4809, 0.0569, 0.6081], ["O", 0.9844, 0.5911, 0.3722], ["Ge", 0.3907, 0.4711, 0.644], ["Al", 0.9479, 0.0839, 0.0656], ["Ge", 0.3857, 0.7922, 0.6776], ["O", 0.9739, 0.2306, 0.0795], ["O", 0.6305, 0.3864, 0.5557], ["O", 0.3324, 0.2292, 0.1749], ["O", 0.463, 0.3522, 0.9556], ["O", 0.5887, 0.4429, 0.3421], ["O", 0.1881, 0.2763, 0.9949], ["Ge", 0.0816, 0.5637, 0.917], ["Al", 0.7375, 0.601, 0.8816], ["O", 0.8665, 0.8125, 0.3501], ["O", 0.9103, 0.9752, 0.1714], ["O", 0.6075, 0.1607, 0.9133], ["O", 0.474, 0.6491, 0.3378], ["O", 0.8504, 0.855, 0.975], ["O", 0.2619, 0.4919, 0.7025], ["Ge", 0.5364, 0.6943, 0.4691], ["O", 0.6287, 0.598, 0.5189], ["O", 0.1222, 0.6198, 0.5574], ["O", 0.5271, 0.8065, 0.2019], ["Ge", 0.4934, 0.5063, 0.2618], ["Al", 0.9076, 0.5335, 0.0646], ["O", 0.2427, 0.9363, 0.8895], ["O", 0.8073, 0.0735, 0.0339], ["Al", 0.6744, 0.4807, 0.4467], ["O", 0.4913, 0.1379, 0.7321], ["O", 0.1879, 0.2671, 0.6513], ["O", 0.7915, 0.5267, 0.9873], ["O", 0.2131, 0.0245, 0.1657], ["O", 0.459, 0.8319, 0.9826], ["Al", 0.9897, 0.3177, 0.2015], ["Al", 0.5226, 0.2893, 0.5238], ["O", 0.744, 0.6095, 0.3126], ["Ge", 0.3396, 0.397, 0.4114], ["Al", 0.1162, 0.3187, 0.5356], ["Al", 0.3319, 0.2127, 0.6703], ["Al", 0.2421, 0.5876, 0.1022], ["O", 0.8439, 0.69, 0.812], ["O", 0.0345, 0.247, 0.8321], ["O", 0.0157, 0.2221, 0.5114], ["Ge", 0.9264, 0.7641, 0.9037], ["Al", 0.6248, 0.4511, 0.6933], ["O", 0.2964, 0.826, 0.2788], ["O", 0.385, 0.503, 0.504], ["Ge", 0.4935, 0.2252, 0.0041], ["O", 0.5013, 0.5222, 0.7102], ["O", 0.3621, 0.6528, 0.1418], ["O", 0.6398, 0.9676, 0.058], ["O", 0.3524, 0.9334, 0.6809], ["O", 0.64, 0.6935, 0.9238], ["Al", 0.8998, 0.3275, 0.459], ["Ge", 0.5154, 0.9007, 0.0943], ["O", 0.9074, 0.6514, 0.1897], ["O", 0.6352, 0.3343, 0.7737], ["O", 0.2056, 0.6036, 0.9628], ["Ge", 0.1289, 0.1746, 0.7564], ["O", 0.9384, 0.2594, 0.3234], ["O", 0.256, 0.732, 0.7094], ["Ge", 0.9542, 0.913, 0.2959], ["Ge", 0.2387, 0.3258, 0.1186], ["O", 0.0441, 0.0271, 0.9807], ["O", 0.3572, 0.4627, 0.2854], ["O", 0.0166, 0.4441, 0.9795], ["O", 0.206, 0.3661, 0.4404], ["O", 0.8817, 0.6172, 0.5789], ["O", 0.4854, 0.7572, 0.7706]]}, "structure_after_r2scan": {"lattice_angstrom": [[12.286, -0.025, 0.202], [-0.025, 11.939, -0.131], [0.202, -0.131, 12.235]], "sites_fractional": [["O", 0.0663, 0.8255, 0.2677], ["O", 0.7313, 0.1301, 0.7026], ["O", 0.7561, 0.9903, 0.5054], ["Ge", 0.3325, 0.0927, 0.1241], ["Ge", 0.5024, 0.7144, 0.9088], ["Ge", 0.7871, 0.7307, 0.2513], ["Al", 0.4406, 0.4831, 0.0234], ["O", 0.4149, 0.3239, 0.6374], ["O", 0.8125, 0.4405, 0.4145], ["O", 0.7321, 0.7887, 0.6356], ["Ge", 0.1258, 0.9042, 0.956], ["Al", 0.1942, 0.8798, 0.1936], ["O", 0.5849, 0.2037, 0.1132], ["Ge", 0.9992, 0.5716, 0.5137], ["O", 0.3666, 0.115, 0.5691], ["O", 0.6214, 0.8063, 0.4298], ["Al", 0.2526, 0.9996, 0.7667], ["O", 0.435, 0.0053, 0.1699], ["Al", 0.7914, 0.6679, 0.676], ["O", 0.1247, 0.3532, 0.2052], ["O", 0.4381, 0.283, 0.4171], ["Al", 0.0533, 0.2964, 0.9688], ["Al", 0.7246, 0.1224, 0.5602], ["O", 0.8147, 0.2059, 0.4824], ["Al", 0.7834, 0.9236, 0.0793], ["O", 0.0712, 0.5801, 0.7753], ["Al", 0.8626, 0.5265, 0.3021], ["O", 0.7347, 0.8117, 0.157], ["O", 0.4242, 0.7346, 0.5497], ["O", 0.9062, 0.4413, 0.1859], ["O", 0.0023, 0.4224, 0.5221], ["O", 0.1336, 0.6046, 0.1836], ["Al", 0.6725, 0.1149, 0.0381], ["O", 0.9865, 0.0167, 0.3787], ["O", 0.4331, 0.5918, 0.9334], ["O", 0.7189, 0.5508, 0.7382], ["O", 0.3041, 0.4557, 0.0827], ["Al", 0.0376, 0.6756, 0.2532], ["O", 0.3931, 0.1236, 0.993], ["O", 0.1537, 0.8243, 0.0687], ["O", 0.5817, 0.149, 0.5438], ["O", 0.5326, 0.5075, 0.128], ["Al", 0.9387, 0.1431, 0.4181], ["Ge", 0.6232, 0.1912, 0.7739], ["Ge", 0.6781, 0.8773, 0.5442], ["Ge", 0.1821, 0.6158, 0.6867], ["O", 0.5546, 0.9275, 0.6085], ["Ge", 0.4013, 0.7444, 0.2417], ["O", 0.2714, 0.1526, 0.7841], ["O", 0.0529, 0.8183, 0.8595], ["O", 0.9759, 0.6491, 0.983], ["O", 0.1188, 0.032, 0.7186], ["Ge", 0.479, 0.0488, 0.6214], ["O", 0.983, 0.5939, 0.3699], ["Ge", 0.3916, 0.474, 0.6414], ["Al", 0.9468, 0.0823, 0.0649], ["Ge", 0.3895, 0.7915, 0.6805], ["O", 0.976, 0.2298, 0.0811], ["O", 0.6254, 0.383, 0.5539], ["O", 0.3269, 0.2335, 0.1749], ["O", 0.4669, 0.3534, 0.9593], ["O", 0.5928, 0.4379, 0.3361], ["O", 0.1884, 0.2789, 0.9946], ["Ge", 0.0816, 0.5657, 0.9168], ["Al", 0.7387, 0.599, 0.8809], ["O", 0.8578, 0.8165, 0.3452], ["O", 0.9062, 0.9745, 0.1692], ["O", 0.6141, 0.1632, 0.9163], ["O", 0.4722, 0.649, 0.3367], ["O", 0.8508, 0.8618, 0.9695], ["O", 0.2612, 0.4948, 0.6979], ["Ge", 0.536, 0.6935, 0.4659], ["O", 0.6237, 0.5956, 0.5139], ["O", 0.1236, 0.6232, 0.5569], ["O", 0.5239, 0.8104, 0.2069], ["Ge", 0.4978, 0.5028, 0.2625], ["Al", 0.9046, 0.5327, 0.0636], ["O", 0.2464, 0.9358, 0.8895], ["O", 0.8077, 0.0777, 0.0368], ["Al", 0.6703, 0.4748, 0.4446], ["O", 0.4962, 0.127, 0.7449], ["O", 0.1786, 0.2644, 0.6471], ["O", 0.7921, 0.5276, 0.9858], ["O", 0.2137, 0.023, 0.1638], ["O", 0.4633, 0.8363, 0.9874], ["Al", 0.9886, 0.3187, 0.2023], ["Al", 0.5198, 0.2804, 0.5273], ["O", 0.7415, 0.6088, 0.3101], ["Ge", 0.3452, 0.3895, 0.4107], ["Al", 0.1128, 0.3166, 0.5311], ["Al", 0.3196, 0.2167, 0.6622], ["Al", 0.2422, 0.5936, 0.095], ["O", 0.8459, 0.6896, 0.8119], ["O", 0.0331, 0.2449, 0.8364], ["O", 0.012, 0.22, 0.5109], ["Ge", 0.9281, 0.7653, 0.9022], ["Al", 0.6218, 0.4512, 0.6918], ["O", 0.291, 0.8258, 0.2806], ["O", 0.3878, 0.5003, 0.502], ["Ge", 0.4966, 0.2256, 0.006], ["O", 0.4999, 0.5253, 0.7075], ["O", 0.36, 0.6576, 0.1391], ["O", 0.6409, 0.9714, 0.0652], ["O", 0.3601, 0.9374, 0.6848], ["O", 0.6397, 0.6936, 0.9198], ["Al", 0.8978, 0.331, 0.4588], ["Ge", 0.5158, 0.9049, 0.1005], ["O", 0.9067, 0.6503, 0.1889], ["O", 0.629, 0.3342, 0.7709], ["O", 0.2061, 0.6022, 0.9574], ["Ge", 0.125, 0.172, 0.7556], ["O", 0.9394, 0.2611, 0.325], ["O", 0.2562, 0.7372, 0.708], ["Ge", 0.9498, 0.9134, 0.2907], ["Ge", 0.2362, 0.3294, 0.1182], ["O", 0.0479, 0.0244, 0.9842], ["O", 0.3637, 0.4546, 0.2857], ["O", 0.0163, 0.445, 0.9801], ["O", 0.2124, 0.357, 0.4419], ["O", 0.8862, 0.6203, 0.5801], ["O", 0.4832, 0.76, 0.7749]]}, "run_times": ["r²SCAN and HSE06 on the channel's crystal in our DFT code (8 atoms): 8 s on 16 vCPUs (Intel Xeon).", "melt, quench and vibrations of the glass with PET-MAD, 6 runs (121 atoms): 3,716 to 3,879 s each on 4 vCPUs (AMD EPYC).", "r²SCAN relaxation of the glass in our DFT code, 6 runs (121 atoms): 170 to 587 s each on 16 vCPUs (AMD EPYC, Intel Xeon).", "levels of the glass in our DFT code, once with HSE06 and twice with dielectric-dependent PBE0, 6 runs (121 atoms): 421 to 585 s each on 16 vCPUs (AMD EPYC, Intel Xeon).", "melt and quench of the insulator on the channel with PET-MAD, 10 runs (290 atoms): 1,272 to 2,353 s each on 16 vCPUs (AMD EPYC).", "r²SCAN relaxation of the stack in our DFT code, 10 runs (386 atoms): 254 to 558 s each on 16 vCPUs (AMD EPYC, Intel Xeon)."]}